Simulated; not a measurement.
{"formula": "Ba3Zn2Al4", "space_group": "P-6m2", "property": "plasma frequency and Fermi velocity", "method": {"name": "r²SCAN", "program": "The DFT code and BoltzTraP2 26.3.1", "known_error": "In our tests on 28 metals, its plasma frequencies missed the measured ones by 13% in the median and were mostly too high, most of all in the magnets Fe and FeSn, at 1.7 and 2.6 times the measured."}, "notes": ["BoltzTraP2 interpolated the bands from 616 irreducible k-points. The sums over the Fermi surface are at 300 K, without spin–orbit coupling. The plasma frequency is Drude's, unscreened. All electrons are taken to have one mean free path λ, which isn't calculated. Correlations that make electrons heavier are left out.", "These are the figures of the magnetic order that is given, and can change much with that order."], "caution": "The crystal's structure or ground state is in some doubt; see the notes after the results.", "structure": {"cell": {"a": 4.527, "c": 31.068}, "sites": [["Ba", "2g", 0, 0, 0.0813], ["Ba", "2g", 0, 0, 0.2506], ["Ba", "2g", 0, 0, 0.4148], ["Zn", "1c", "1/3", "2/3", 0], ["Zn", "1e", "2/3", "1/3", 0], ["Zn", "2h", "1/3", "2/3", 0.3326], ["Al", "1d", "1/3", "2/3", 0.5], ["Al", "1f", "2/3", "1/3", 0.5], ["Al", "2h", "1/3", "2/3", 0.1652], ["Al", "2i", "2/3", "1/3", 0.1655], ["Al", "2i", "2/3", "1/3", 0.3327]], "relaxed_in": "r²SCAN", "starting_structure": "a calculated one from the Alexandria database"}, "values": {"plasma_frequency_eV": 3.11, "rms_fermi_velocity_1e5_m_per_s": 4.75, "resistivity_times_mean_free_path_1e-16_ohm_m2": 26.9, "lowest_plasma_frequency_eV": 0.8, "highest_plasma_frequency_eV": 3.77, "resistivity_times_mean_free_path_along_best_axis_1e-16_ohm_m2": 18.6, "resistivity_times_mean_free_path_along_worst_axis_1e-16_ohm_m2": 233, "spin_polarisation_of_current_percent": -4}, "ground_state": {"method": "r²SCAN", "program": "dft", "energy_above_hull_meV_per_atom": 60, "magnetic_order": "ferrimagnetic", "kind_of_order_is_decided_in_this_method": false}, "notes_on_the_results": {"notes": ["The plasma frequency is 3.77 eV in the ab plane and 0.80 along c, with a root mean square of 3.11.", "The resistivity times λ is 18.6 × 10⁻¹⁶ Ω m² in the ab plane and 233 along c, with a harmonic mean of 26.9.", "The mean plasma frequency is 2.15 eV for the majority spin and 2.25 eV for the minority spin, which add in squares. In these sums the two spins have 0.21 and 0.30 states per eV and atom, with root-mean-square velocities of 5.10 and 4.48 × 10⁵ m/s. With one relaxation time, the current's spin polarisation is 4%, in favour of the minority spin.", "The remaining notes are on the crystal's structure and ground state.", "DFT often gives a metal weak moments that the real one lacks, so this one's may not be real."]}, "run_times": {"this_property": ["r²SCAN single point with band energies, 8 runs (18 atoms, 242 k-points, spin-polarised): from 75 s (bands at 54 k-points) to 5.1 min (bands at 320 k-points) on 16 vCPUs (Intel Xeon), summing to 24 min.", "BoltzTraP2, band interpolation and Boltzmann transport, 4 runs (18 atoms, 38 bands): from 7 s (28 irreducible k-points) to 18 s (616 irreducible k-points) on 4 vCPUs (Intel Xeon), summing to 45 s.", "Together these used 6.6 vCPU-hours."]}}